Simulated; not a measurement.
{"formula": "TaCoRuCu", "space_group": "Pmmm", "property": "magnetic ground state among collinear orders", "method": {"name": "r²SCAN", "program": "dft", "known_error": "On metals of V to Ni other than oxides and halides in our tests, it told rightly whether a magnet has a net moment or is an antiferromagnet in 82 of 96, made strong magnets' net moments 14% too large on average, and gave moments to 13 of 22 that have no magnetic order. Its competing phases and elements may have used any of our builds. Put on one zero, their energies agreed within 0.13 meV per atom in nine of ten, but about one magnetic run in fifty ended in another state."}, "notes": ["The moments are spins alone, and a site's is that within a sphere whose radius is about 0.4 of its atom's shortest bond.", "The values with spin–orbit coupling rest on a further run, with no atom moved and the spins started along c. All the others leave it out.", "r²SCAN puts the magnetic metals Cr, Fe and Co too low in energy beside many of their compounds, so one that has been made can seem unstable, most of all where that element is among its competing phases.", "Plain r²SCAN's moments in the antiferromagnetic metals that we tested were about right where the measured ones are large, but 1 to 2 μB too high where those are about 2 μB or less. Plain r²SCAN also gives moments, small or large, to many metals that have no magnetic order."], "caution": "Some of these results are doubtful; see the notes after them.", "values": {"magnetic_order": "antiferromagnetic", "kind_of_order_is_decided_in_this_method": true, "net_moment_μB_per_formula_unit": 0.0, "site_moments_μB": {"Co": [1.43, -1.43]}, "with_spin_orbit": {"sizes_of_spin_moments_μB": {"Co": 1.42}}, "without_it_on_the_same_k_points": {"sizes_of_spin_moments_μB": {"Co": 1.42}}, "list_of_orders": [{"order": "the ground state's order (spins opposed in all of the Co–Co pairs at 3.54 Å, all at 3.82 Å and all at 3.91 Å)", "energy_meV_per_magnetic_atom": -11.3}, {"order": "parallel spins", "energy_meV_per_magnetic_atom": 0}, {"order": "spins opposed in all of the Co–Co pairs at 3.54 Å, all at 3.82 Å and none at 3.91 Å", "energy_meV_per_magnetic_atom": 26}, {"order": "spins opposed in none of the Co–Co pairs at 3.54 Å, all at 3.82 Å and none at 3.91 Å", "energy_meV_per_magnetic_atom": 32}]}, "structure": {"cell": {"a": 3.61, "b": 3.803, "c": 3.867}, "sites": [["Ta", "1a", 0, 0, 0], ["Co", "1d", 0.5, 0, 0.5], ["Ru", "1f", 0.5, 0.5, 0], ["Cu", "1g", 0, 0.5, 0.5]], "relaxed_in": "r²SCAN", "starting_structure": "a calculated one from the Alexandria database"}, "ground_state": {"method": "r²SCAN", "program": "dft", "energy_above_hull_meV_per_atom": 89}, "notes_on_the_results": {"notes": ["By their coarse meshes of k-points, the list's energies can be several meV off.", "Spins are opposed in all of the Co–Co pairs at 3.61 Å and in all at 3.80 Å. The spins form alternating (111) layers, 2.2 Å apart.", "This is the lowest state found from nine collinear starts. The list's distances and energies, per Co, are from rougher runs with fewer k-points, on the structure relaxed from parallel spins. With the two compared states relaxed and with the full k-points, this state lies 18.2 meV per Co below parallel spins. The list leaves out further states, from +41 up."]}}